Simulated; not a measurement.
{"formula": "GdHI", "space_group": "R-3m", "property": "magnetic ground state among collinear orders", "method": {"name": "r²SCAN+rVV10", "program": "dft", "known_error": "On compounds whose moments are Gd's in our tests, it told rightly whether a magnet has a net moment or is an antiferromagnet in 74 of 88, and gave a net moment to 14 of the 68 antiferromagnets. Its competing phases and elements may have used any of our builds. Put on one zero, their energies agreed within 0.13 meV per atom in nine of ten, but about one magnetic run in fifty ended in another state."}, "notes": ["The moments are spins alone, and a site's is that within a sphere whose radius is about 0.4 of its atom's shortest bond.", "The values with spin–orbit coupling rest on a further run, with no atom moved and the spins started along c. All the others leave it out.", "Without a U, r²SCAN+rVV10 can turn an insulating oxide or halide with moments into a metal."], "caution": "Some of these results are doubtful; see the notes after them.", "values": {"magnetic_order": "antiferromagnetic", "kind_of_order_is_decided_in_this_method": true, "net_moment_μB_per_formula_unit": 0.0, "site_moments_μB": {"Gd": [6.91, -6.91]}, "with_spin_orbit": {"sizes_of_spin_moments_μB": {"Gd": 6.88}}, "without_it_on_the_same_k_points": {"sizes_of_spin_moments_μB": {"Gd": 6.91}}, "list_of_orders": [{"order": "the ground state's order (spins opposed in all of the Gd–Gd pairs at 3.55 Å and all at 7.69 Å)", "energy_meV_per_magnetic_atom": -31}, {"order": "spins opposed in all of the Gd–Gd pairs at 3.55 Å and none at 7.69 Å", "energy_meV_per_magnetic_atom": -31}, {"order": "spins opposed in 2/3 of the Gd–Gd pairs at 3.55 Å and none at 7.69 Å", "energy_meV_per_magnetic_atom": -21}, {"order": "spins opposed in 2/3 of the Gd–Gd pairs at 3.55 Å and all at 7.69 Å", "energy_meV_per_magnetic_atom": -21}, {"order": "parallel spins", "energy_meV_per_magnetic_atom": 0}]}, "structure": {"cell": {"a": 3.976, "c": 31.284}, "sites": [["Gd", "6c", 0, 0, 0.1232], ["H", "6c", 0, 0, 0.1947], ["I", "6c", 0, 0, 0.3893]], "relaxed_in": "r²SCAN+rVV10", "starting_structure": "a calculated one from the Open Quantum Materials Database"}, "ground_state": {"method": "r²SCAN+rVV10", "program": "dft", "energy_above_hull_meV_per_atom": 0}, "notes_on_the_results": {"notes": ["By their coarse meshes of k-points, the list's energies can be several meV off.", "Spins are opposed in all of the Gd–Gd pairs at 3.56 Å and in none at 3.98 Å. The spins form alternating (001) layers, 2.7 to 7.7 Å apart.", "This is the lowest state found from eight collinear starts. The list's distances and energies, per Gd, are from rougher runs with fewer k-points, on the structure relaxed from parallel spins. With the two compared states relaxed and with the full k-points, this state lies 32 meV per Gd below parallel spins. The list leaves out further states, from −15.7 up.", "Spin–orbit coupling takes the ground state's density of states at the Fermi level from 0.10 to 0.20 per eV per atom.", "r²SCAN+rVV10 can choose the wrong magnetic order in a metal."]}}